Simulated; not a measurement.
{"formula": "Pt5Ag3", "space_group": "Amm2", "property": "optical response and colour of a metal", "method": {"name": "r²SCAN", "program": "dft", "known_error": "In our tests on 21 metals, its reflectance near 633 nm missed the measured one by 4 percentage points in the median, but by 19 to 28 in copper, TiN and AuAl₂, and in an earlier test by 38 in VN."}, "notes": ["The spectrum is that of independent particles, without local fields or spin–orbit coupling. The free electrons' damping isn't calculated, but taken as 0.1 eV. The transitions between bands are smeared by 0.1 eV, and their lifetimes, which would smooth peaks and dips, are left out.", "A reflectance is a flat surface's at normal incidence, and the colour is that of its mirror reflection in daylight. They and ε are means over polarisations. The film is free-standing and has that mean ε, and the sunlight is AM1.5G. The sphere is far smaller than the wavelength, and a value for a range is a mean over photon energy.", "r²SCAN puts the filled d bands of Ag too high, so any transitions from them begin too low, in a true metal by some tenths of an eV.", "The lowest plasmon is taken as the first energy at which ε₁ rises through zero with an ε₂ under 2, or under 5 if that zero is sharp. The strongest peak of energy loss can lie far higher. Over 8 eV ε₁ often grazes zero, so the plasmon can be many eV wide, and another zero could have counted. Its energy hasn't been tested against measurement."], "values": {"unscreened_plasma_energy_of_free_electrons_eV": 4.85, "least_unscreened_plasma_energy_over_polarisations_eV": 4.02, "polarisation_of_plasmon_and_onset": "along a", "lowest_plasmon_eV": 23.85, "interband_onset_eV": null, "reflectance_percent": {"450 nm": 61, "550 nm": 67, "633 nm": 69, "650 nm": 69}, "permittivity_at_633_nm": {"ε1": -13, "ε2": 19}, "interband_ε2": {"0.5 eV": 136, "0.75 eV": 74, "1 eV": 51, "1.25 eV": 36, "1.5 eV": 27, "2 eV": 19, "3 eV": 10, "5 eV": 4.8}, "plasmonic_quality_−ε1/ε2_at_633_nm": 0.67, "colour_CIELAB": {"L*": 85, "a*": 0, "b*": 5, "C*": 5}, "sunlight_absorbed_by_an_opaque_piece_percent": 28, "daylight_through_a_10_nm_film_percent": 23, "width_of_hyperbolic_range_eV": 0.0, "absorption_of_a_small_sphere_in_water_um2_per_um3": {"400 to 700 nm": 17, "700 to 1350 nm": 3.2}, "mean_interband_ε2_from_800_to_2500_nm": 58}, "structure": {"cell": {"a": 2.778, "b": 16.082, "c": 5.684}, "sites": [["Pt", "2a", 0, 0, 0], ["Pt", "4d", 0, 0.2472, 0.469], ["Pt", "4e", 0.5, 0.1298, 0.218], ["Ag", "2a", 0, 0, 0.4806], ["Ag", "4e", 0.5, 0.1226, 0.7272]], "relaxed_in": "r²SCAN", "starting_structure": "a calculated one from the Alexandria database"}, "ground_state": {"method": "r²SCAN", "program": "dft", "energy_above_hull_meV_per_atom": 26, "magnetic_order": "none"}, "notes_on_the_results": {"notes": ["The free electrons' plasma energy is 4.85 eV (6.1 along a, 4.0 along b and 4.2 along c). The plasmon is given for light polarised along a, where the crystal conducts best. That polarisation's ε₁ first rises through zero at 5.81 eV, but with an ε₂ of 4.1 that is too damped to count as a plasmon. With such a loss a zero counts only if its width is under a fifth of its energy, and this one's width is 4.39 eV. The lowest zero that is sharp, or has little loss, is the plasmon at 23.85 eV.", "For light polarised along a, the ε₂ of the transitions between bands is already over 1 at 0.3 eV, the lowest energy that is looked at, so no onset is given. A clear window, in which it stays under 1 just above the plasmon, is looked for only where the plasmon lies under 5 eV.", "At 633 nm, depending on the polarisation, it reflects 71% along a, 69% along b and 66% along c, a contrast of 5 points.", "The absorption of a small sphere of it in water has no strong, clear peak between 0.5 and 5 eV, but rises to 94 μm² per μm³ by 5 eV. The sphere's plasmon needs ε₁ near −3.5 and a small ε₂.", "From 5.81 eV to 5.94 eV, ε₁ is negative for one polarisation and positive for another. But to count as hyperbolic it has to be larger in size than ε₂ in both, and no such range is 0.05 eV wide. Within that stretch it comes nearest at 5.88 eV, where ε is 0.12 + 4.1i along a, 0.08 + 4.3i along b and −0.13 + 4.2i along c."]}, "run_times": {"this_property": ["r²SCAN single point with independent-particle optics (8 atoms, 480 k-points, 240-point k-mesh for the optics, 140 bands, k·p interpolation between the k-points): 2.5 min on 4 vCPUs (AMD EPYC)."]}}